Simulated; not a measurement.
{"material": "amorphous Si₄₇Se₅₃", "family": "selector and phase-change alloys", "design": {"base": "Se", "second": "Si", "second_percent": 47, "third": null, "third_percent": 0, "fourth": null, "fourth_percent": 0}, "nominal_atomic_percent": {"Se": 53.0, "Si": 47.0}, "method": "One cell of this glass, which learned potentials quenched from the melt and DFT then relaxed. One cell's values scatter about the glass's. The melts were cooled under a load, which was chosen to bring six trial glasses near their measured densities. So fast a quench leaves more disorder than a real glass has, and the composition may really crystallise or unmix. The cells were relaxed in r²SCAN+rVV10 at one k-point, without spin, first by VASP and then more tightly by our DFT code, which moved this cell's atoms by up to 0.13 Å. The density, the neighbours, the spectrum and HSE06's levels are our DFT code's, of the cells as it left them. The moduli, the formation energy and any dielectric constant are VASP's, of the cells as VASP had left them. A cell counts as relaxed if no force is over 0.15 eV/Å. A learned potential proposes how the ions follow a strain or a field, and directions in which it slides are pinned. That can leave one cell's modulus a fifth too high. The moduli are Voigt's averages, an upper bound. Neighbours are counted within 0.4 Å of the sum of their covalent radii but not across four-membered rings, and their means are over the atoms. The mean bond length averages each kind of bond's median. The formation energy is from the elements' crystals and molecules, whose runs had their own cutoff and k-meshes, with no correction. The electrons' responses are plain r²SCAN's. The spectrum is our DFT code's, of independent electrons on a 2×2×2 mesh, with the empty bands raised by HSE06's shift. Tauc's line is fitted where α is 100,000 to 400,000 per cm. The index is at 1550 nm, from that spectrum alone. The index leaves out the defects' absorption, below the Tauc gap or under 0.25 eV in r²SCAN. From that cut up to the foot of the range of Tauc's fit, or to 0.2 eV above the cut if that is higher, ε₂ is capped by a curve of Tauc's form, (1 − cut/E)², which is scaled to meet the spectrum there, so that ε₂ falls to zero with no step. That shape is a choice. The cut, and the share of ε₂ that the cap keeps, are the whole glass's. A nearly gapless cell's index can be a fifth from the others'. In plain r²SCAN this cell's gap is 0.28 eV at Γ, but 0.17 eV on the spectrum's mesh, so a gap at Γ overstates its band gap.", "check_against_measurements": {"summary": "Against measurements on chalcogenide films and glasses, this method's mean error, and its root-mean-square error in a change, were: density 3% low and 4% (32 cases, and 1 with no value); Young's modulus 14% low and 20% (32 cases); index 7% high and 11% (18 cases); dielectric constant κ 4% high and 24% (8 cases, and 2 with no value); Tauc gap 22% low and 29% (27 cases). Over amorphous materials of all sorts, they were 1% high and 2% for 50 bond lengths, and 1% high and 13% for 53 coordination numbers. Between like materials the Tauc gap did no better than predicting no change. There were too few cases to judge dielectric constant κ. No formation energy or thermal conductivity was compared. The check didn't have the cap on the spectrum, or our DFT code's relaxation, spectra and levels, so the errors with those are untested.", "properties": {"density": {"bar": "met", "least_change_taken_as_resolved": "10%"}, "Young's modulus": {"bar": "missed, with an error in a change of 20%, against a bar of 13% and 44% for predicting no change", "least_change_taken_as_resolved": "22%"}, "refractive index": {"bar": "missed, with an error in a change of 11%, against a bar of 3.5% and 22% for predicting no change", "least_change_taken_as_resolved": "13%"}, "mean bond length": {"bar": "missed, with an error in a change of 2.7% among films, against a bar of 2% and 22% for predicting no change", "least_change_taken_as_resolved": "4%"}, "mean coordination number": {"bar": "missed, with an error in a change of 13% (15% among films), against a bar of 10% and 69% for predicting no change", "least_change_taken_as_resolved": "17%"}}, "failed": {"Tauc gap, between like materials": "an error in a change of 29%, against a bar of 9% and 24% for predicting no change"}}, "atoms_in_the_cell": {"Se": 53, "Si": 47}, "density_g_per_cm3": 3.418, "youngs_modulus_gpa": null, "mean_coordination": 2.96, "mean_bond_length_angstrom": 2.314, "formation_energy_ev_per_atom": -0.25, "refractive_index": 2.522, "tauc_gap_ev": 1.931, "bulk_modulus_gpa": null, "shear_modulus_gpa": null, "hse06_gap_between_levels_at_gamma_ev": 0.412, "failures": ["It gave no response to a field. As VASP had left it, its gap in r²SCAN is under 0.25 eV, which is too narrow for a finite field."], "structure_from_the_learned_potential": {"cubic_cell_side_angstrom": 13.839, "positions_angstrom": {"Se": [[5.444, 11.109, 2.855], [11.6, 4.266, 3.358], [8.914, 3.312, 8.896], [0.255, 5.873, 6.032], [4.515, 0.391, 4.473], [5.744, 1.176, 8.105], [3.025, 3.087, 11.52], [6.797, 6.245, 12.042], [11.771, 5.327, 9.559], [5.8, 2.452, 13.759], [4.535, 13.355, 12.401], [12.538, 8.144, 11.56], [1.305, 5.108, 2.224], [1.776, 10.197, 11.575], [3.383, 6.626, 12.159], [4.575, 8.754, 9.569], [11.118, 9.132, 8.723], [7.911, 0.36, 11.308], [12.474, 12.72, 9.584], [1.05, 8.73, 3.881], [0.986, 13.468, 12.218], [10.789, 1.199, 4.532], [5.142, 9.56, 13.237], [1.591, 12.274, 4.955], [10.574, 6.077, 6.283], [12.751, 10.82, 13.836], [7.518, 10.71, 8.467], [2.217, 11.583, 1.308], [9.852, 12.321, 0.036], [1.779, 1.362, 8.343], [7.657, 2.394, 5.414], [1.555, 6.471, 9.487], [4.687, 10.73, 6.367], [3.862, 7.088, 5.856], [8.371, 7.058, 9.283], [5.405, 6.721, 1.722], [0.586, 2.314, 4.259], [0.016, 4.916, 12.576], [9.44, 0.038, 7.926], [1.239, 9.27, 7.35], [2.403, 12.089, 8.753], [4.151, 3.595, 5.291], [13.036, 13.779, 1.667], [5.069, 5.035, 8.805], [8.832, 10.445, 11.53], [9.508, 3.466, 12.468], [8.713, 5.757, 2.988], [8.771, 1.54, 1.844], [7.607, 8.279, 5.403], [11.629, 11.056, 3.449], [1.53, 7.977, 0.462], [12.321, 2.629, 7.425], [2.508, 1.493, 1.199]], "Si": [[8.541, 6.974, 13.339], [9.891, 8.012, 5.177], [3.796, 6.632, 9.792], [0.509, 13.282, 8.332], [1.635, 7.656, 5.772], [7.666, 7.297, 1.65], [7.959, 12.118, 4.938], [11.996, 5.974, 11.796], [13.591, 12.866, 6.157], [10.688, 1.832, 8.962], [8.283, 10.255, 6.341], [5.323, 7.276, 13.379], [5.475, 1.848, 5.916], [0.718, 3.193, 11.194], [5.582, 12.244, 4.837], [11.654, 11.594, 5.698], [10.589, 8.98, 3.121], [10.544, 9.77, 6.558], [10.46, 6.83, 8.415], [0.457, 3.152, 8.782], [8.043, 13.309, 1.059], [1.074, 10.135, 13.799], [10.269, 5.412, 13.32], [12.876, 1.161, 5.432], [3.65, 8.981, 11.643], [8.841, 9.27, 9.615], [9.928, 0.22, 12.403], [13.494, 3.473, 2.4], [7.869, 1.785, 7.57], [3.792, 1.569, 13.124], [8.646, 9.469, 1.804], [7.699, 11.528, 2.63], [6.547, 0.345, 13.177], [3.686, 5.08, 6.947], [1.215, 13.526, 0.647], [13.444, 1.463, 12.239], [2.469, 11.098, 6.704], [1.48, 4.988, 7.733], [10.696, 5.653, 1.78], [11.942, 7.624, 1.767], [0.366, 7.23, 2.292], [11.695, 8.814, 13.575], [9.399, 9.133, 13.373], [9.961, 13.217, 5.653], [11.668, 0.666, 10.853], [10.283, 1.917, 0.133], [12.651, 1.973, 0.625]]}}, "structure_relaxed_by_dft": {"cubic_cell_side_angstrom": 13.882, "positions_angstrom": {"Se": [[5.528, 11.248, 2.64], [11.498, 4.195, 3.301], [8.977, 3.291, 8.928], [0.071, 5.881, 6.335], [4.493, 0.368, 4.537], [5.789, 1.159, 8.212], [3.291, 3.175, 11.912], [6.739, 5.8, 12.064], [11.792, 5.35, 9.534], [5.967, 2.34, 0.291], [4.682, 13.427, 12.573], [12.712, 8.187, 11.565], [1.246, 5.137, 2.394], [1.972, 10.304, 11.741], [3.426, 6.699, 12.25], [4.583, 8.776, 9.576], [11.079, 9.196, 8.652], [8.033, 0.503, 11.412], [12.563, 12.827, 9.693], [0.659, 8.691, 4.097], [1.09, 13.556, 12.316], [10.7, 0.974, 4.259], [5.556, 9.404, 13.172], [1.415, 12.327, 4.908], [10.434, 6.09, 6.282], [12.926, 10.821, 13.872], [7.465, 10.736, 8.397], [2.274, 11.657, 1.397], [10.066, 12.418, 13.81], [1.588, 1.504, 8.668], [7.559, 2.432, 5.464], [1.502, 6.655, 9.572], [4.554, 10.64, 6.076], [3.664, 6.936, 5.83], [8.322, 7.149, 9.336], [5.46, 6.642, 1.716], [0.463, 2.298, 4.31], [13.802, 4.91, 12.803], [9.461, 0.04, 7.885], [1.271, 9.329, 7.427], [2.411, 12.248, 8.623], [3.907, 3.434, 5.529], [13.087, 13.85, 1.637], [4.956, 5.042, 8.895], [8.965, 10.514, 11.513], [9.701, 3.499, 12.397], [8.743, 5.774, 2.875], [8.92, 1.623, 1.696], [7.603, 8.324, 5.265], [11.545, 11.1, 3.389], [1.741, 8.05, 0.686], [12.17, 2.674, 7.118], [2.577, 1.448, 1.376]], "Si": [[8.5, 6.952, 13.189], [9.901, 8.011, 5.098], [3.747, 6.687, 9.89], [0.47, 13.44, 8.342], [1.478, 7.608, 5.903], [7.707, 7.298, 1.472], [7.942, 12.12, 4.854], [12.087, 6.024, 11.766], [13.519, 12.974, 6.176], [10.802, 1.835, 8.805], [8.249, 10.275, 6.289], [5.495, 7.102, 13.381], [5.419, 1.811, 6.042], [1.014, 3.341, 11.419], [5.568, 12.251, 4.705], [11.607, 11.646, 5.651], [10.631, 8.963, 3.013], [10.526, 9.799, 6.487], [10.406, 6.878, 8.441], [0.175, 3.27, 9.235], [8.282, 13.346, 1.031], [1.211, 10.159, 0.047], [10.299, 5.517, 13.234], [12.67, 1.172, 5.406], [3.829, 9.024, 11.735], [8.826, 9.36, 9.603], [10.136, 0.315, 12.355], [13.476, 3.485, 2.486], [7.896, 1.8, 7.608], [3.956, 1.568, 13.415], [8.715, 9.404, 1.658], [7.829, 11.517, 2.541], [6.718, 0.336, 13.319], [3.482, 5.022, 7.115], [1.266, 13.586, 0.698], [13.672, 1.573, 12.297], [2.391, 11.157, 6.619], [1.314, 4.95, 8.028], [10.723, 5.66, 1.67], [11.987, 7.606, 1.666], [0.329, 7.26, 2.33], [11.792, 8.849, 13.554], [9.474, 9.053, 13.345], [9.88, 13.23, 5.596], [11.875, 0.89, 10.779], [10.489, 1.993, 0.06], [12.819, 2.031, 0.614]]}}, "structure_as_vasp_had_left_it": {"cubic_cell_side_angstrom": 13.874, "positions_angstrom": {"Se": [[5.506, 11.256, 2.631], [11.496, 4.191, 3.295], [8.972, 3.292, 8.91], [0.087, 5.867, 6.317], [4.462, 0.372, 4.556], [5.785, 1.184, 8.205], [3.288, 3.174, 11.922], [6.767, 5.868, 12.072], [11.798, 5.331, 9.533], [5.962, 2.334, 0.298], [4.678, 13.414, 12.562], [12.684, 8.17, 11.553], [1.246, 5.13, 2.383], [1.944, 10.288, 11.709], [3.456, 6.7, 12.236], [4.579, 8.793, 9.56], [11.06, 9.194, 8.656], [8.03, 0.499, 11.396], [12.556, 12.81, 9.697], [0.71, 8.693, 4.068], [1.095, 13.541, 12.312], [10.7, 0.971, 4.254], [5.536, 9.448, 13.177], [1.408, 12.316, 4.905], [10.429, 6.085, 6.282], [12.892, 10.815, 13.846], [7.438, 10.725, 8.392], [2.257, 11.618, 1.389], [10.057, 12.404, 13.805], [1.587, 1.494, 8.66], [7.579, 2.384, 5.434], [1.512, 6.643, 9.564], [4.552, 10.64, 6.077], [3.68, 6.956, 5.845], [8.31, 7.138, 9.327], [5.454, 6.684, 1.744], [0.466, 2.293, 4.314], [13.81, 4.906, 12.802], [9.46, 0.022, 7.875], [1.259, 9.321, 7.418], [2.407, 12.233, 8.624], [3.997, 3.504, 5.478], [13.077, 13.832, 1.638], [4.977, 5.052, 8.891], [8.938, 10.517, 11.504], [9.677, 3.489, 12.399], [8.736, 5.765, 2.892], [8.912, 1.61, 1.7], [7.59, 8.315, 5.275], [11.6, 11.081, 3.384], [1.683, 8.015, 0.625], [12.166, 2.665, 7.126], [2.579, 1.425, 1.388]], "Si": [[8.515, 6.953, 13.225], [9.891, 8.009, 5.106], [3.758, 6.697, 9.873], [0.465, 13.422, 8.341], [1.486, 7.604, 5.892], [7.697, 7.303, 1.504], [7.929, 12.114, 4.85], [12.088, 5.999, 11.763], [13.504, 12.96, 6.176], [10.789, 1.825, 8.81], [8.236, 10.274, 6.287], [5.505, 7.155, 13.399], [5.429, 1.818, 6.029], [1.014, 3.333, 11.412], [5.555, 12.253, 4.701], [11.592, 11.635, 5.642], [10.617, 8.972, 3.028], [10.51, 9.798, 6.491], [10.401, 6.865, 8.443], [0.188, 3.273, 9.224], [8.268, 13.333, 1.024], [1.185, 10.141, 0.022], [10.306, 5.493, 13.239], [12.664, 1.168, 5.412], [3.822, 9.034, 11.721], [8.801, 9.349, 9.596], [10.132, 0.308, 12.345], [13.476, 3.473, 2.482], [7.903, 1.787, 7.592], [3.95, 1.56, 13.414], [8.697, 9.411, 1.667], [7.808, 11.513, 2.536], [6.714, 0.336, 13.304], [3.505, 5.028, 7.106], [1.264, 13.562, 0.701], [13.667, 1.564, 12.293], [2.386, 11.148, 6.617], [1.335, 4.942, 8.013], [10.712, 5.655, 1.682], [11.965, 7.61, 1.676], [0.322, 7.251, 2.322], [11.769, 8.837, 13.54], [9.449, 9.073, 13.334], [9.863, 13.216, 5.582], [11.869, 0.888, 10.777], [10.481, 1.979, 0.063], [12.813, 2.021, 0.612]]}}, "notes_on_the_results": {"why_null": "Values of youngs_modulus_gpa, bulk_modulus_gpa and shear_modulus_gpa that aren't known to be sound are left out."}, "run_times": ["melt and quench on a learned NEP in LAMMPS, and an anneal on PET-MAD-S 1.6, 6 runs (100 atoms): 1,243 to 1,873 s each on 4 vCPUs (AMD EPYC).", "r²SCAN+rVV10 relaxation in our DFT code, 6 runs (100 atoms): 37 to 99 s each on 8 vCPUs (AMD EPYC).", "r²SCAN optical spectrum and HSE06 levels in our DFT code, 6 runs (100 atoms): 94 to 138 s each on 16 vCPUs (AMD EPYC)."]}